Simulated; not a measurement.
{"formula": "Cs2TlCuF6", "space_group": "Fm-3m", "property": "magnetic ground state among collinear orders", "method": {"name": "r²SCAN", "program": "dft", "known_error": "On insulators without a U in our tests, it told rightly whether a magnet has a net moment or is an antiferromagnet in 124 of 135, missed measured ordered moments by 0.4 μB on average, and gave an order to 9 of 22 that really have none. Its competing phases and elements may have used any of our builds. Put on one zero, their energies agreed within 0.13 meV per atom in nine of ten, but about one magnetic run in fifty ended in another state."}, "notes": ["The moments are spins alone, and a site's is that within a sphere whose radius is about 0.4 of its atom's shortest bond.", "The values with spin–orbit coupling rest on a further run, with no atom moved and the spins started along c. All the others leave it out."], "caution": "Some of these results are doubtful; see the notes after them.", "structure": {"cell": {"a": 9.024}, "sites": [["Cs", "8c", 0.25, 0.25, 0.25], ["Tl", "4a", 0, 0, 0], ["Cu", "4b", 0.5, 0.5, 0.5], ["F", "24e", 0.2871, 0, 0]], "relaxed_in": "r²SCAN", "starting_structure": "a calculated one from the Open Quantum Materials Database"}, "values": {"magnetic_order": "antiferromagnetic", "kind_of_order_is_decided_in_this_method": true, "net_moment_μB_per_formula_unit": 0.0, "site_moments_μB": {"Cu": [1.12, -1.12], "F": [0.11, -0.11]}, "with_spin_orbit": {"sizes_of_spin_moments_μB": {"Cu": 1.11}}, "without_it_on_the_same_k_points": {"sizes_of_spin_moments_μB": {"Cu": 1.12}}, "list_of_orders": [{"order": "the ground state's order (spins opposed in half of the Cu–Cu pairs at 6.41 Å)", "energy_meV_per_magnetic_atom": -52}, {"order": "spins opposed in 2/3 of the Cu–Cu pairs at 6.41 Å", "energy_meV_per_magnetic_atom": -34}, {"order": "parallel spins", "energy_meV_per_magnetic_atom": 0}, {"order": "no moments", "energy_meV_per_magnetic_atom": 672}]}, "ground_state": {"method": "r²SCAN", "program": "dft", "energy_above_hull_meV_per_atom": 26}, "notes_on_the_results": {"notes": ["By their coarse meshes of k-points, the list's energies can be several meV off.", "Spins are opposed in half of the Cu–Cu pairs at 6.38 Å and in all at 9.02 Å. The spins form alternating (111) layers, 5.2 Å apart. With its spins parallel, the net moment is 2.00 μB per formula unit, which counts the spin outside the spheres too.", "This is the lowest state found from four collinear starts. The list's distances and energies, per Cu, are from rougher runs with fewer k-points, on the structure relaxed from parallel spins. With the two compared states relaxed and with the full k-points, this state lies 56 meV per Cu below parallel spins. In the list, the state at +672 is a metal.", "In its magnetic order, a distortion strains the crystal by up to 0.2%, which is averaged out in the structure that is given.", "Without a U, the gap in r²SCAN of a compound with moments on an open d shell can be several times too narrow."]}}